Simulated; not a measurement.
{"formula": "CaLa3Ru", "space_group": "Cm", "property": "Mössbauer parameters", "of": {"nucleus": "99Ru"}, "method": {"name": "r²SCAN", "program": "dft", "known_error": "In our tests its isomer shifts missed 11 measured ones by 0.06 mm/s on average, of a range of 1.9."}, "notes": ["The parameters are for atoms at rest. Velocities are for the γ ray of 89.4 keV. The coupling is eQVzz, for the excited level's tabulated quadrupole moment Q of +231 mb (Stone, IAEA, INDC(NDS)-0833, 2021). A site's number counts its element's sites in the structure's order.", "The isomer shift is against Ru metal, from the density at the nucleus by a straight line that is fitted to the measured shifts of 11 sites. Four of those are complex ions, which we calculated in salts of our own choice. We haven't compared this nucleus's calculated couplings with measured ones."], "structure": {"cell": {"a": 13.886, "b": 8.008, "c": 6.932, "beta": 109.2}, "sites": [["Ca", "2a", 0, 0, 0], ["Ca", "2a", 0.246, 0, 0.4882], ["La", "2a", 0.4987, 0, 0.9817], ["La", "2a", 0.7485, 0, 0.4918], ["La", "4b", 0.248, 0.2577, 0.9894], ["La", "4b", 0.4959, 0.2519, 0.4932], ["Ru", "2a", 0.6127, 0, 0.7279], ["Ru", "2a", 0.8797, 0, 0.2901]], "relaxed_in": "r²SCAN", "starting_structure": "a calculated one from the Alexandria database"}, "values": {"sites": {"Ru1": {"isomer_shift_mm_per_s": 0.3, "quadrupole_coupling_mm_per_s": 0.1, "Vzz_1e21_V_per_m2": 1.24, "asymmetry": 0.7, "Vzz_axis": "towards a neighbouring La"}, "Ru2": {"isomer_shift_mm_per_s": 0.24, "quadrupole_coupling_mm_per_s": -0.21, "Vzz_1e21_V_per_m2": -2.75, "asymmetry": 0.23, "Vzz_axis": "at 36° to its shortest bond (to La)"}}, "mean_isomer_shift_mm_per_s": 0.27}, "ground_state": {"method": "r²SCAN", "program": "dft", "energy_above_hull_meV_per_atom": 42, "magnetic_order": "none"}, "notes_on_the_results": {"notes": ["By Löwdin's projections, Ru1's d orbitals hold 7.52 electrons, and dxy + dx²−y² − (dxz + dyz)/2 − dz² is +0.02, with z along the axis of Vzz; Ru2's d orbitals hold 7.56 electrons, and dxy + dx²−y² − (dxz + dyz)/2 − dz² is −0.03, with z along the axis of Vzz. These counts move charge from anions to cations, so they compare only between sites with like neighbours, and to about 0.03 electron. A positive imbalance makes Vzz more positive, but uneven p orbitals, which aren't counted, often outweigh it."]}, "run_times": {"this_property": ["r²SCAN single point with electric field gradients, 2 runs (10 atoms): 22 s (512 k-points) and 70 s (1,000 k-points) on 16 vCPUs.", "r²SCAN single point (10 atoms, 216 k-points): 16 s on 16 vCPUs (AMD EPYC).", "Together these used 29 vCPU-minutes."]}}